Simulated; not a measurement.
{"formula": "K2GeAs2", "space_group": "Ibam", "property": "point defect", "of": {"defect": "Ge on As's site"}, "method": {"name": "DD-RSH-CAM supercell at one k-point, with the atoms held where r²SCAN+rVV10 left them after a search in PBEsol, and corrected for its size", "program": "VASP 6.6.1, with our DFT code for the band gap and the permittivities, and pydefect 0.10.1 for the correction"}, "notes": ["Charges from +1 to −1 were calculated, in a supercell of 50 atoms whose images lie 12.3 Å apart. There, at one mean-value k-point, away from Γ, VASP relaxed nine defect structures with PBEsol, and then, with r²SCAN+rVV10, the best at each charge that the defect held. A relaxation stops, often at its first step in the second functional, once it is predicted to gain under 4 meV more in the first or 8 meV in the second, and that gain is counted. One that runs out of steps may have up to 50 meV left. The size correction (after Kumagai and Oba) uses a static permittivity of 7.2 to 16.5 by axis.", "Only the nearest neighbours are listed, so longer bonds may be left out."], "caution": "Some of these results are doubtful; see the notes after them.", "structure": {"cell": {"a": 6.957, "b": 13.291, "c": 6.528}, "sites": [["K", "8j", 0.1662, 0.3575, 0], ["Ge", "4a", 0, 0, 0.25], ["As", "8j", 0.1736, 0.1039, 0]], "relaxed_in": "r²SCAN+rVV10", "starting_structure": "a measured one from the Crystallography Open Database"}, "values": {"host_band_gap_eV": 1.96, "stable_charges": [1, 0, -1], "transition_levels": [{"charges": "+1/0", "above_valence_band_eV": 0.01, "below_conduction_band_eV": 1.95}, {"charges": "0/-1", "above_valence_band_eV": 1.27, "below_conduction_band_eV": 0.7}]}, "ground_state": {"method": "r²SCAN+rVV10", "program": "our DFT code", "energy_above_hull_meV_per_atom": 0, "magnetic_order": "none"}, "notes_on_the_results": {"notes": ["VASP then ran DD-RSH-CAM on three of the defect's structures and on the perfect cell, with the atoms held. Those are the states that were stable in r²SCAN or might become so, and the hybrid hasn't tested any other charge. The valence-band top is the perfect cell's highest level, moved by r²SCAN's step from its k-point to the true top, and the gap of 2.0 eV is DD-RSH-CAM's by our DFT code. DD-RSH-CAM's share of exact exchange falls from 100% at short range to 16% at long range, which is the inverse of the crystal's electronic permittivity, and is half way between at 0.4 Å.", "As the Fermi level rises through the gap, the defect's charge goes from +1 to 0, then −1. (+1/0) lies 0.01 eV above the valence-band top and 1.95 eV below the conduction-band bottom. (0/−1) lies 1.27 eV above the valence-band top and 0.70 eV below the conduction-band bottom.", "Counting from the valence-band top, the study from r²SCAN+rVV10's energies, in HSE06's gap of 1.6 eV, has (0/−1) at 0.95 eV. That puts (0/−1) 0.63 eV below HSE06's conduction-band bottom.", "At a charge of −1, it has 2 Ge at 2.47 Å and 5 K at 3.31 to 3.54 Å, where As had 2 Ge at 2.46 Å and 5 K at 3.37 to 3.49 Å. At a charge of 0, with one unpaired electron and 61% of the atoms' spin on one Ge, it has 2 Ge at 2.49 Å and 5 K at 3.41 to 3.50 Å, where As had 2 Ge at 2.46 Å and 5 K at 3.37 to 3.49 Å. At a charge of +1, it has 2 Ge at 2.48 Å and 5 K at 3.44 to 3.51 Å, where As had 2 Ge at 2.46 Å and 5 K at 3.37 to 3.49 Å.", "The level (+1/0) lies so near the valence-band top that the charge +1 may not be stable.", "The remaining notes are on the crystal's structure and ground state.", "At its size, the gap in r²SCAN+rVV10 is typically 20 to 40% too narrow, by our tests, and can be under half the real one."], "on_the_method": {"known_error": "This sort of defect wasn't checked systematically, but donors' levels deeper than 0.1 eV were 0.4 eV from measured ones on average, and anion vacancies' 0.2 eV."}}, "run_times": {"this_property": ["Our DFT code, r²SCAN DFPT permittivity and Born charges with their ground state (10 atoms, 75 k-points, further k-points of its own for the field's response): 34 s on 4 vCPUs (Intel Xeon 6975P-C).", "Our DFT code, RPA@r²SCAN dielectric matrix at one q-point with its ground state (10 atoms, 4 k-points, 1,259 empty bands, 150 eV screening cutoff): 27 s on 16 vCPUs (AMD EPYC).", "Our DFT code, DD-RSH-CAM single point (10 atoms, 48 k-points): 37 min on 16 vCPUs (Intel Xeon).", "Our DFT code, DD-RSH-CAM's screened stand-in single point with band energies (10 atoms, 48 k-points, bands at 2 k-points): 28 min on 16 vCPUs (Intel Xeon).", "Our DFT code, r²SCAN single point, 2 runs (10 atoms): 6 s (32 k-points) and 16 s (128 k-points) on 4 vCPUs (AMD EPYC).", "Our DFT code, r²SCAN single point with band energies, 3 runs (10 atoms, 32 k-points): from 12 s (bands at 17 k-points) to 22 s (bands at 61 k-points) on 4 vCPUs (AMD EPYC), summing to 46 s.", "Our DFT code, HSE06 single point with band energies (10 atoms, 48 k-points, bands at 2 k-points): 22 min on 16 vCPUs (Intel Xeon).", "Our DFT code, r²SCAN single point with band energies (10 atoms, 75 k-points, bands at 4 k-points): 14 s on 4 vCPUs (Intel Xeon).", "Our DFT code, r²SCAN DFPT Γ-point phonons, permittivity and Born charges with their ground state (10 atoms, 75 k-points, further k-points of its own for the field's response): 53 s on 16 vCPUs (Intel Xeon).", "pydefect, finite-size charge corrections, 10 runs: 2 to 3 s each on 4 vCPUs, summing to 23 s.", "Its runs, timed or not, include those on the perfect crystal, and the semilocal search for the defect's structures."]}}